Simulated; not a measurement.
{"formula": "MgHf2Ga9", "space_group": "P4/mmm", "property": "optical response and colour of a metal", "method": {"name": "r²SCAN", "program": "dft", "known_error": "In our tests on 21 metals, its reflectance near 633 nm missed the measured one by 4 percentage points in the median, but by 19 to 28 in copper, TiN and AuAl₂, and in an earlier test by 38 in VN."}, "notes": ["The spectrum is that of independent particles, without local fields or spin–orbit coupling. The free electrons' damping isn't calculated, but taken as 0.1 eV. The transitions between bands are smeared by 0.1 eV, and their lifetimes, which would smooth peaks and dips, are left out.", "A reflectance is a flat surface's at normal incidence, and the colour is that of its mirror reflection in daylight. They and ε are means over polarisations. The film is free-standing and has that mean ε, and the sunlight is AM1.5G. The sphere is far smaller than the wavelength, and a value for a range is a mean over photon energy.", "The lowest plasmon is taken as the first energy at which ε₁ rises through zero with an ε₂ under 2, or under 5 if that zero is sharp. The strongest peak of energy loss can lie far higher. Over 8 eV ε₁ often grazes zero, so the plasmon can be many eV wide, and another zero could have counted. Its energy hasn't been tested against measurement."], "values": {"unscreened_plasma_energy_of_free_electrons_eV": 6.19, "least_unscreened_plasma_energy_over_polarisations_eV": 5.84, "polarisation_of_plasmon_and_onset": "none, as they are those of the mean ε", "lowest_plasmon_eV": 14.54, "interband_onset_eV": null, "reflectance_percent": {"450 nm": 70, "550 nm": 68, "633 nm": 69, "650 nm": 69}, "permittivity_at_633_nm": {"ε1": -14, "ε2": 30}, "interband_ε2": {"0.5 eV": 151, "0.75 eV": 71, "1 eV": 46, "1.25 eV": 37, "1.5 eV": 34, "2 eV": 30, "3 eV": 17, "5 eV": 7.9}, "plasmonic_quality_−ε1/ε2_at_633_nm": 0.45, "colour_CIELAB": {"L*": 86, "a*": 1, "b*": -1, "C*": 1}, "sunlight_absorbed_by_an_opaque_piece_percent": 26, "daylight_through_a_10_nm_film_percent": 13, "width_of_hyperbolic_range_eV": 0.0, "absorption_of_a_small_sphere_in_water_um2_per_um3": {"400 to 700 nm": 9.2, "700 to 1350 nm": 2.9}, "mean_interband_ε2_from_800_to_2500_nm": 59}, "structure": {"cell": {"a": 4.056, "c": 12.419}, "sites": [["Mg", "1a", 0, 0, 0], ["Hf", "2g", 0, 0, 0.339], ["Ga", "1c", 0.5, 0.5, 0], ["Ga", "2e", 0, 0.5, 0.5], ["Ga", "2h", 0.5, 0.5, 0.3334], ["Ga", "4i", 0, 0.5, 0.1667]], "relaxed_in": "r²SCAN", "starting_structure": "a calculated one from the Alexandria database"}, "ground_state": {"method": "r²SCAN", "program": "dft", "energy_above_hull_meV_per_atom": 73, "magnetic_order": "none"}, "notes_on_the_results": {"notes": ["The free electrons' plasma energy is 6.19 eV (6.4 across c and 5.8 along c). With the transitions between bands, the lowest plasmon lies at 14.54 eV, where the mean ε₁ rises through zero and ε₂, with the free electrons' part, is 0.23.", "The mean ε₂ of the transitions between bands is already over 1 at 0.3 eV, the lowest energy that is looked at, so no onset is given. A clear window, in which it stays under 1 just above the plasmon, is looked for only where the plasmon lies under 5 eV.", "At 633 nm, depending on the polarisation, it reflects 67% across c and 73% along c, a contrast of 6 points.", "The absorption of a small sphere of it in water has no strong, clear peak between 0.5 and 5 eV, but rises to 48 μm² per μm³ by 5 eV. The sphere's plasmon needs ε₁ near −3.5 and a small ε₂."]}, "run_times": {"this_property": ["r²SCAN single point with independent-particle optics (12 atoms, 288 k-points, 163 bands, k·p interpolation between the k-points): 1.9 min on 4 vCPUs (AMD EPYC)."]}}